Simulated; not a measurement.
{"formula": "DyBi2O4I", "space_group": "P4/mmm", "property": "point defect", "of": {"defect": "O on I's site"}, "method": {"name": "HSE06 supercell at one k-point, with the atoms held where r²SCAN left them after a search in PBEsol, and corrected for its size", "program": "VASP 6.6.1, with our DFT code for the band gap and the permittivities, and pydefect 0.10.1 for the correction"}, "notes": ["Charges from +3 to −1 were calculated, in a supercell of 64 atoms whose images lie 11.1 Å apart. There, at one mean-value k-point, away from Γ, VASP relaxed 17 defect structures with PBEsol, and then, with r²SCAN, the best at each charge that the defect held. A relaxation stops, often at its first step in the second functional, once it is predicted to gain under 4 meV more in the first or 8 meV in the second, and that gain is counted. One that runs out of steps may have up to 50 meV left. The size correction (after Kumagai and Oba) uses a static permittivity of 18 to 29 by axis.", "The remaining notes are on the crystal's structure and ground state.", "Dy is calculated as trivalent, with its 4f electrons held in the core, so their moment and levels are left out. Its PAW file is pslibrary's, regenerated with an added f projector that was set by agreement with VASP.", "The gap in r²SCAN is typically 20 to 30% too narrow, by our tests.", "With spin–orbit coupling a gap in r²SCAN is usually too narrow, so it needn't be nearer the real one than the gap without.", "The ground state's values with spin–orbit coupling are our DFT code's without it, plus the changes that VASP finds in r²SCAN, since our DFT code can't add it with our PAW files that hold 4f electrons in the core."], "caution": "Some of these results are doubtful; see the notes after them.", "values": {"host_band_gap_eV": 2.17, "stable_charges": [1, -1], "transition_levels": [{"charges": "+1/-1", "above_valence_band_eV": 0.87, "below_conduction_band_eV": 1.3}]}, "structure": {"cell": {"a": 3.907, "c": 9.677}, "sites": [["Dy", "1a", 0, 0, 0], ["Bi", "2h", 0.5, 0.5, 0.2543], ["O", "4i", 0, 0.5, 0.1414], ["I", "1b", 0, 0, 0.5]], "relaxed_in": "r²SCAN", "starting_structure": "a measured one from the Crystallography Open Database"}, "ground_state": {"method": "r²SCAN", "program": "our DFT code", "energy_above_hull_meV_per_atom": 0, "magnetic_order_without_4f_moments": "none"}, "notes_on_the_results": {"notes": ["VASP then ran HSE06 on four of the defect's structures and on the perfect cell, with the atoms held. Those are the states that were stable in r²SCAN or might become so, and the hybrid hasn't tested any other charge. The valence-band top is the perfect cell's highest level, moved by r²SCAN's step from its k-point to the true top, and the gap of 2.2 eV is HSE06's by our DFT code. These values leave out spin–orbit coupling, which narrows the ground state's gap by 0.36 eV. The 4f electrons of Dy are held in the core, so any band edge, level or trapping that they would bring is left out.", "As the Fermi level rises through the gap, the defect's charge goes from +1 to −1. (+1/−1) lies 0.87 eV above the valence-band top and 1.30 eV below the conduction-band bottom. It takes more than one electron at once (negative U), and there the charge 0 lies 0.46 eV higher.", "Counting from the valence-band top, the study from r²SCAN's energies, in the same gap, has (+1/−1) at 0.82 eV.", "At a charge of −1, it has 4 Bi at 2.19 to 3.39 Å, 4 O at 2.69 to 3.42 Å, 3 I at 3.51 to 4.01 Å and 1 Dy at 3.67 Å, where I had 8 Bi at 3.65 Å, 4 I at 3.91 Å, 8 O at 3.98 Å and 2 Dy at 4.84 Å (of which 1 Dy is now 6.19 Å away, 4 Bi are now 4.38 to 4.94 Å away, 4 O are now 4.94 to 5.43 Å away and 1 I is now 4.57 Å away), and lies 1.5 Å off the site. At a charge of +1, it has 1 I at 1.95 Å, 4 Bi at 2.67 to 3.48 Å, 4 O at 3.02 to 4.17 Å and 1 Dy at 4.86 Å, where I had 8 Bi at 3.65 Å, 4 I at 3.91 Å, 8 O at 3.98 Å and 2 Dy at 4.84 Å (of which 1 Dy is now 5.75 Å away, 4 Bi are now 4.96 to 5.42 Å away, 4 O are now 4.89 to 5.73 Å away and 3 I are now 4.35 to 6.00 Å away), and lies 2.2 Å off the site.", "At a charge of +1 it has moved so far that it is really an interstitial beside a vacancy. Only the nearest neighbours are listed, so longer bonds may be left out.", "The remaining notes are on the crystal's structure and ground state.", "The ground state's band edges weren't searched for again with spin–orbit coupling, so its gap with that may be too wide."], "on_the_method": {"known_error": "This sort of defect wasn't checked systematically, but donors' levels deeper than 0.1 eV were 0.3 eV from measured ones on average, and anion vacancies' 0.5 eV."}}, "run_times": {"this_property": ["Our DFT code, r²SCAN single point, 2 runs (8 atoms): 6 s (64 k-points) and 8 s (256 k-points) on 4 vCPUs (AMD EPYC).", "Our DFT code, HSE06 single point with band energies (8 atoms, 64 k-points, bands at 1 k-point): 21 s on 16 vCPUs (AMD EPYC).", "Our DFT code, r²SCAN single point with band energies (8 atoms, 128 k-points, bands at 4 k-points): 7 s on 4 vCPUs (AMD EPYC).", "Our DFT code, r²SCAN DFPT Γ-point phonons, permittivity and Born charges with their ground state (8 atoms, 100 k-points, 400-point k-mesh for the field's response in a reduced basis, 864-point k-mesh for the sum of the electric susceptibility): 1.9 min on 16 vCPUs (AMD EPYC).", "pydefect, finite-size charge corrections, 23 runs: 2 to 3 s each on 4 vCPUs, summing to 57 s.", "Its runs, timed or not, include those on the perfect crystal, and the semilocal search for the defect's structures."]}}